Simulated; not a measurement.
{"series": "on Ge(100)-(2×1), with one OH and one H on each dimer, and every OH on the same side of the row: TiL₄ binds at O–H and loses L as HL", "what_changes": "the ligand L", "about": "These values are gathered from the members' own records, and the series may have further members that aren't given here. A pair of members is compared in the methods that have both. The methods disagree on it if two put it in opposite orders, each by more than any stated margin, and it's otherwise too close to tell if one is within that margin. Signs are counted likewise. A percentage is null where the mean size is within the margin. Agreement between methods doesn't show that they're right.", "quantities": [{"quantity": "the barrier from the lowest earlier minimum on the surface to the saddle, in eV", "methods_and_checks": [{"for": ["Cl"], "about": "Plane-wave PAW DFT on slabs in the DFT code, with no zero-point terms. A learned potential proposed the structures, r²SCAN+rVV10 converged them, and any other method is a single point on those. This sort of step missed our check against measurements. Against 4 measured apparent activation energies, of silanes with silica's OH and of water with Al–CH₃, with zero-point terms added, r²SCAN+rVV10 was off by 0.27 eV on average (31% of their mean size), and too low in 2. On the same structures the error was 0.26 eV (30%) in HSE06-D3(BJ), 0.28 eV (33%) in rev-vdW-DF2, 0.48 eV (56%) in RPBE. Of 5 differences over 0.3 eV between those cases, r²SCAN+rVV10 had the right sign in 3, and was off by 0.45 eV (55%) on average. One reference was measured in supercritical CO₂, and one is our slope through two measured rates. No barrier of a metal precursor, or on a nitride, was checked. As a rough test of energies, one molecule's ligand exchanges in r²SCAN+rVV10 released this share of a whole cycle's measured heat, which includes the film's condensation: 72% for Al₂O₃. RPBE has no dispersion term, so can put a state that dispersion binds, as it does a large adsorbed molecule, far too high. The methods' agreement is therefore also counted without it. A value “on a cluster” is a hybrid's on the slab, corrected to the named method on a cluster that is cut from it, and so isn't independent of that hybrid's."}, {"for": ["NMe₂", "OiPr"], "about": "Plane-wave PAW DFT on slabs in the DFT code, with no zero-point terms. A learned potential proposed the structures, r²SCAN+rVV10 converged them, and any other method is a single point on those. This sort of step missed our check against measurements. Against 4 measured apparent activation energies, of silanes with silica's OH and of water with Al–CH₃, with zero-point terms added, r²SCAN+rVV10 was off by 0.27 eV on average (31% of their mean size), and too low in 2. On the same structures the error was 0.26 eV (30%) in HSE06-D3(BJ), 0.28 eV (33%) in rev-vdW-DF2, 0.48 eV (56%) in RPBE. Of 5 differences over 0.3 eV between those cases, r²SCAN+rVV10 had the right sign in 3, and was off by 0.45 eV (55%) on average. One reference was measured in supercritical CO₂, and one is our slope through two measured rates. No barrier of a metal precursor, or on a nitride, was checked. As a rough test of energies, one molecule's ligand exchanges in r²SCAN+rVV10 released this share of a whole cycle's measured heat, which includes the film's condensation: 72% for Al₂O₃. RPBE has no dispersion term, so can put a state that dispersion binds, as it does a large adsorbed molecule, far too high. The methods' agreement is therefore also counted without it."}], "members": [{"member": "Cl", "r²SCAN+rVV10": 0.73, "CCSD(T) on a cluster": 0.81, "HSE06-D3(BJ)": 0.7, "rev-vdW-DF2": 0.69, "RPBE": 0.63, "ωB97M-V on a cluster": 0.81}, {"member": "NMe₂", "note": "Its own record lists a doubt.", "r²SCAN+rVV10": 0.08, "HSE06-D3(BJ)": 0.13, "rev-vdW-DF2": 0.06, "RPBE": 0.12, "ωB97M-V": 0.19}, {"member": "OiPr", "note": "Its own record lists a doubt.", "r²SCAN+rVV10": 0.31, "HSE06-D3(BJ)": 0.36, "rev-vdW-DF2": 0.32, "RPBE": 0.57, "ωB97M-V": 0.42}], "agreement": {"margin": 0.03, "all methods but CCSD(T) on a cluster and RPBE and ωB97M-V on a cluster": {"on_each_member's_sign": {"agree": 3, "disagree": 0}, "on_each_pair's_order": {"agree": 3, "disagree": 0}}, "all methods": {"on_each_member's_sign": {"agree": 3, "disagree": 0}, "on_each_pair's_order": {"agree": 3, "disagree": 0}}, "HSE06-D3(BJ) against r²SCAN+rVV10": {"on_each_member's_sign": {"agree": 3, "disagree": 0}, "on_each_pair's_order": {"agree": 3, "disagree": 0}, "mean_difference": 0.0233, "mean_absolute_difference_as_percent_of_the_mean_size": 11.6, "mean_absolute_difference_in_changes_between_members_as_percent_of_their_mean_size": 12.3}, "rev-vdW-DF2 against r²SCAN+rVV10": {"on_each_member's_sign": {"agree": 3, "disagree": 0}, "on_each_pair's_order": {"agree": 3, "disagree": 0}, "mean_difference": -0.0167, "mean_absolute_difference_as_percent_of_the_mean_size": 6.3, "mean_absolute_difference_in_changes_between_members_as_percent_of_their_mean_size": 7.7}, "ωB97M-V against r²SCAN+rVV10": {"on_each_member's_sign": {"agree": 2, "disagree": 0}, "on_each_pair's_order": {"agree": 1, "disagree": 0}, "mean_difference": 0.11, "mean_absolute_difference_as_percent_of_the_mean_size": 56.4, "mean_absolute_difference_in_changes_between_members_as_percent_of_their_mean_size": 0.0}, "RPBE against r²SCAN+rVV10": {"on_each_member's_sign": {"agree": 3, "disagree": 0}, "on_each_pair's_order": {"agree": 3, "disagree": 0}, "mean_difference": 0.0667, "mean_absolute_difference_as_percent_of_the_mean_size": 35.7, "mean_absolute_difference_in_changes_between_members_as_percent_of_their_mean_size": 55.4}}}, {"quantity": "the largest rise on the whole way from the reactants to the products, any desorption included, in eV", "methods_and_checks": [{"for": ["Cl"], "about": "Plane-wave PAW DFT on slabs in the DFT code, with no zero-point terms. A learned potential proposed the structures, r²SCAN+rVV10 converged them, and any other method is a single point on those. This sort of step missed our check against measurements. Against 4 measured apparent activation energies, of silanes with silica's OH and of water with Al–CH₃, with zero-point terms added, r²SCAN+rVV10 was off by 0.27 eV on average (31% of their mean size), and too low in 2. On the same structures the error was 0.26 eV (30%) in HSE06-D3(BJ), 0.28 eV (33%) in rev-vdW-DF2, 0.48 eV (56%) in RPBE. Of 5 differences over 0.3 eV between those cases, r²SCAN+rVV10 had the right sign in 3, and was off by 0.45 eV (55%) on average. One reference was measured in supercritical CO₂, and one is our slope through two measured rates. No barrier of a metal precursor, or on a nitride, was checked. As a rough test of energies, one molecule's ligand exchanges in r²SCAN+rVV10 released this share of a whole cycle's measured heat, which includes the film's condensation: 72% for Al₂O₃. RPBE has no dispersion term, so can put a state that dispersion binds, as it does a large adsorbed molecule, far too high. The methods' agreement is therefore also counted without it. A value “on a cluster” is a hybrid's on the slab, corrected to the named method on a cluster that is cut from it, and so isn't independent of that hybrid's."}, {"for": ["NMe₂", "OiPr"], "about": "Plane-wave PAW DFT on slabs in the DFT code, with no zero-point terms. A learned potential proposed the structures, r²SCAN+rVV10 converged them, and any other method is a single point on those. This sort of step missed our check against measurements. Against 4 measured apparent activation energies, of silanes with silica's OH and of water with Al–CH₃, with zero-point terms added, r²SCAN+rVV10 was off by 0.27 eV on average (31% of their mean size), and too low in 2. On the same structures the error was 0.26 eV (30%) in HSE06-D3(BJ), 0.28 eV (33%) in rev-vdW-DF2, 0.48 eV (56%) in RPBE. Of 5 differences over 0.3 eV between those cases, r²SCAN+rVV10 had the right sign in 3, and was off by 0.45 eV (55%) on average. One reference was measured in supercritical CO₂, and one is our slope through two measured rates. No barrier of a metal precursor, or on a nitride, was checked. As a rough test of energies, one molecule's ligand exchanges in r²SCAN+rVV10 released this share of a whole cycle's measured heat, which includes the film's condensation: 72% for Al₂O₃. RPBE has no dispersion term, so can put a state that dispersion binds, as it does a large adsorbed molecule, far too high. The methods' agreement is therefore also counted without it."}], "members": [{"member": "Cl", "r²SCAN+rVV10": 0.73, "CCSD(T) on a cluster": 0.81, "HSE06-D3(BJ)": 0.7, "rev-vdW-DF2": 0.69, "RPBE": 0.83, "ωB97M-V on a cluster": 0.81}, {"member": "NMe₂", "note": "Its own record lists a doubt.", "r²SCAN+rVV10": 0.18, "HSE06-D3(BJ)": 0.13, "rev-vdW-DF2": 0.07, "RPBE": 0.57, "ωB97M-V": 0.19}, {"member": "OiPr", "note": "Its own record lists a doubt.", "r²SCAN+rVV10": 0.56, "HSE06-D3(BJ)": 0.39, "rev-vdW-DF2": 0.39, "RPBE": 1.02, "ωB97M-V": 0.55}], "agreement": {"margin": 0.03, "all methods but CCSD(T) on a cluster and RPBE and ωB97M-V on a cluster": {"on_each_member's_sign": {"agree": 3, "disagree": 0}, "on_each_pair's_order": {"agree": 3, "disagree": 0}}, "all methods": {"on_each_member's_sign": {"agree": 3, "disagree": 0}, "on_each_pair's_order": {"agree": 2, "disagree": 1}}, "HSE06-D3(BJ) against r²SCAN+rVV10": {"on_each_member's_sign": {"agree": 3, "disagree": 0}, "on_each_pair's_order": {"agree": 3, "disagree": 0}, "mean_difference": -0.0833, "mean_absolute_difference_as_percent_of_the_mean_size": 17.0, "mean_absolute_difference_in_changes_between_members_as_percent_of_their_mean_size": 25.5}, "rev-vdW-DF2 against r²SCAN+rVV10": {"on_each_member's_sign": {"agree": 3, "disagree": 0}, "on_each_pair's_order": {"agree": 3, "disagree": 0}, "mean_difference": -0.107, "mean_absolute_difference_as_percent_of_the_mean_size": 21.8, "mean_absolute_difference_in_changes_between_members_as_percent_of_their_mean_size": 23.6}, "ωB97M-V against r²SCAN+rVV10": {"on_each_member's_sign": {"agree": 2, "disagree": 0}, "on_each_pair's_order": {"agree": 1, "disagree": 0}, "mean_difference": 0.0, "mean_absolute_difference_as_percent_of_the_mean_size": 2.7, "mean_absolute_difference_in_changes_between_members_as_percent_of_their_mean_size": 5.3}, "RPBE against r²SCAN+rVV10": {"on_each_member's_sign": {"agree": 3, "disagree": 0}, "on_each_pair's_order": {"agree": 2, "disagree": 1}, "mean_difference": 0.317, "mean_absolute_difference_as_percent_of_the_mean_size": 64.6, "mean_absolute_difference_in_changes_between_members_as_percent_of_their_mean_size": 65.5}}}, {"quantity": "the saddle's energy from the gas, in eV", "methods_and_checks": [{"for": ["Cl"], "about": "Plane-wave PAW DFT on slabs in the DFT code, with no zero-point terms. A learned potential proposed the structures, r²SCAN+rVV10 converged them, and any other method is a single point on those. This sort of step missed our check against measurements. Against 4 measured apparent activation energies, of silanes with silica's OH and of water with Al–CH₃, with zero-point terms added, r²SCAN+rVV10 was off by 0.27 eV on average (31% of their mean size), and too low in 2. On the same structures the error was 0.26 eV (30%) in HSE06-D3(BJ), 0.28 eV (33%) in rev-vdW-DF2, 0.48 eV (56%) in RPBE. Of 5 differences over 0.3 eV between those cases, r²SCAN+rVV10 had the right sign in 3, and was off by 0.45 eV (55%) on average. One reference was measured in supercritical CO₂, and one is our slope through two measured rates. No barrier of a metal precursor, or on a nitride, was checked. As a rough test of energies, one molecule's ligand exchanges in r²SCAN+rVV10 released this share of a whole cycle's measured heat, which includes the film's condensation: 72% for Al₂O₃. RPBE has no dispersion term, so can put a state that dispersion binds, as it does a large adsorbed molecule, far too high. The methods' agreement is therefore also counted without it. A value “on a cluster” is a hybrid's on the slab, corrected to the named method on a cluster that is cut from it, and so isn't independent of that hybrid's."}, {"for": ["NMe₂", "OiPr"], "about": "Plane-wave PAW DFT on slabs in the DFT code, with no zero-point terms. A learned potential proposed the structures, r²SCAN+rVV10 converged them, and any other method is a single point on those. This sort of step missed our check against measurements. Against 4 measured apparent activation energies, of silanes with silica's OH and of water with Al–CH₃, with zero-point terms added, r²SCAN+rVV10 was off by 0.27 eV on average (31% of their mean size), and too low in 2. On the same structures the error was 0.26 eV (30%) in HSE06-D3(BJ), 0.28 eV (33%) in rev-vdW-DF2, 0.48 eV (56%) in RPBE. Of 5 differences over 0.3 eV between those cases, r²SCAN+rVV10 had the right sign in 3, and was off by 0.45 eV (55%) on average. One reference was measured in supercritical CO₂, and one is our slope through two measured rates. No barrier of a metal precursor, or on a nitride, was checked. As a rough test of energies, one molecule's ligand exchanges in r²SCAN+rVV10 released this share of a whole cycle's measured heat, which includes the film's condensation: 72% for Al₂O₃. RPBE has no dispersion term, so can put a state that dispersion binds, as it does a large adsorbed molecule, far too high. The methods' agreement is therefore also counted without it."}], "members": [{"member": "Cl", "r²SCAN+rVV10": -0.46, "CCSD(T) on a cluster": -0.5, "HSE06-D3(BJ)": -0.59, "rev-vdW-DF2": -0.36, "RPBE": 0.83, "ωB97M-V on a cluster": -0.52}, {"member": "NMe₂", "note": "Its own record lists a doubt.", "r²SCAN+rVV10": -0.9, "HSE06-D3(BJ)": -0.87, "rev-vdW-DF2": -0.84, "RPBE": 0.57, "ωB97M-V": -0.74}, {"member": "OiPr", "note": "Its own record lists a doubt.", "r²SCAN+rVV10": -0.99, "HSE06-D3(BJ)": -1.0, "rev-vdW-DF2": -0.81, "RPBE": 1.02, "ωB97M-V": -0.93}], "agreement": {"margin": 0.03, "all methods but CCSD(T) on a cluster and RPBE and ωB97M-V on a cluster": {"on_each_member's_sign": {"agree": 3, "disagree": 0}, "on_each_pair's_order": {"agree": 2, "disagree": 0, "too_close_to_tell": 1}}, "all methods": {"on_each_member's_sign": {"agree": 0, "disagree": 3}, "on_each_pair's_order": {"agree": 1, "disagree": 2}}, "HSE06-D3(BJ) against r²SCAN+rVV10": {"on_each_member's_sign": {"agree": 3, "disagree": 0}, "on_each_pair's_order": {"agree": 3, "disagree": 0}, "mean_difference": -0.0367, "mean_absolute_difference_as_percent_of_the_mean_size": 7.2, "mean_absolute_difference_in_changes_between_members_as_percent_of_their_mean_size": 30.2}, "rev-vdW-DF2 against r²SCAN+rVV10": {"on_each_member's_sign": {"agree": 3, "disagree": 0}, "on_each_pair's_order": {"agree": 2, "disagree": 0, "too_close_to_tell": 1}, "mean_difference": 0.113, "mean_absolute_difference_as_percent_of_the_mean_size": 14.5, "mean_absolute_difference_in_changes_between_members_as_percent_of_their_mean_size": 22.6}, "ωB97M-V against r²SCAN+rVV10": {"on_each_member's_sign": {"agree": 2, "disagree": 0}, "on_each_pair's_order": {"agree": 1, "disagree": 0}, "mean_difference": 0.11, "mean_absolute_difference_as_percent_of_the_mean_size": 11.6, "mean_absolute_difference_in_changes_between_members_as_percent_of_their_mean_size": 111.1}, "RPBE against r²SCAN+rVV10": {"on_each_member's_sign": {"agree": 0, "disagree": 3}, "on_each_pair's_order": {"agree": 1, "disagree": 2}, "mean_difference": 1.59, "mean_absolute_difference_as_percent_of_the_mean_size": 203.0, "mean_absolute_difference_in_changes_between_members_as_percent_of_their_mean_size": 135.8}}}, {"quantity": "the adsorption energy, in eV", "methods_and_checks": [{"for": ["Cl"], "about": "Plane-wave PAW DFT on slabs in the DFT code, with no zero-point terms. A learned potential proposed the structures, r²SCAN+rVV10 converged them, and any other method is a single point on those. This sort of step missed our check against measurements. Against 4 measured apparent activation energies, of silanes with silica's OH and of water with Al–CH₃, with zero-point terms added, r²SCAN+rVV10 was off by 0.27 eV on average (31% of their mean size), and too low in 2. On the same structures the error was 0.26 eV (30%) in HSE06-D3(BJ), 0.28 eV (33%) in rev-vdW-DF2, 0.48 eV (56%) in RPBE. Of 5 differences over 0.3 eV between those cases, r²SCAN+rVV10 had the right sign in 3, and was off by 0.45 eV (55%) on average. One reference was measured in supercritical CO₂, and one is our slope through two measured rates. No barrier of a metal precursor, or on a nitride, was checked. As a rough test of energies, one molecule's ligand exchanges in r²SCAN+rVV10 released this share of a whole cycle's measured heat, which includes the film's condensation: 72% for Al₂O₃. RPBE has no dispersion term, so can put a state that dispersion binds, as it does a large adsorbed molecule, far too high. The methods' agreement is therefore also counted without it. A value “on a cluster” is a hybrid's on the slab, corrected to the named method on a cluster that is cut from it, and so isn't independent of that hybrid's."}, {"for": ["NMe₂", "OiPr"], "about": "Plane-wave PAW DFT on slabs in the DFT code, with no zero-point terms. A learned potential proposed the structures, r²SCAN+rVV10 converged them, and any other method is a single point on those. This sort of step missed our check against measurements. Against 4 measured apparent activation energies, of silanes with silica's OH and of water with Al–CH₃, with zero-point terms added, r²SCAN+rVV10 was off by 0.27 eV on average (31% of their mean size), and too low in 2. On the same structures the error was 0.26 eV (30%) in HSE06-D3(BJ), 0.28 eV (33%) in rev-vdW-DF2, 0.48 eV (56%) in RPBE. Of 5 differences over 0.3 eV between those cases, r²SCAN+rVV10 had the right sign in 3, and was off by 0.45 eV (55%) on average. One reference was measured in supercritical CO₂, and one is our slope through two measured rates. No barrier of a metal precursor, or on a nitride, was checked. As a rough test of energies, one molecule's ligand exchanges in r²SCAN+rVV10 released this share of a whole cycle's measured heat, which includes the film's condensation: 72% for Al₂O₃. RPBE has no dispersion term, so can put a state that dispersion binds, as it does a large adsorbed molecule, far too high. The methods' agreement is therefore also counted without it."}], "members": [{"member": "Cl", "r²SCAN+rVV10": -1.2, "CCSD(T) on a cluster": -1.31, "HSE06-D3(BJ)": -1.28, "rev-vdW-DF2": -1.04, "RPBE": 0.19, "ωB97M-V on a cluster": -1.33}, {"member": "NMe₂", "note": "Its own record lists a doubt.", "r²SCAN+rVV10": -0.97, "HSE06-D3(BJ)": -1.0, "rev-vdW-DF2": -0.9, "RPBE": 0.45, "ωB97M-V": -0.93}, {"member": "OiPr", "note": "Its own record lists a doubt.", "r²SCAN+rVV10": -1.3, "HSE06-D3(BJ)": -1.35, "rev-vdW-DF2": -1.14, "RPBE": 0.45, "ωB97M-V": -1.35}], "agreement": {"margin": 0.03, "all methods but CCSD(T) on a cluster and RPBE and ωB97M-V on a cluster": {"on_each_member's_sign": {"agree": 3, "disagree": 0}, "on_each_pair's_order": {"agree": 3, "disagree": 0}}, "all methods": {"on_each_member's_sign": {"agree": 0, "disagree": 3}, "on_each_pair's_order": {"agree": 1, "disagree": 1, "too_close_to_tell": 1}}, "HSE06-D3(BJ) against r²SCAN+rVV10": {"on_each_member's_sign": {"agree": 3, "disagree": 0}, "on_each_pair's_order": {"agree": 3, "disagree": 0}, "mean_difference": -0.0533, "mean_absolute_difference_as_percent_of_the_mean_size": 4.6, "mean_absolute_difference_in_changes_between_members_as_percent_of_their_mean_size": 15.2}, "rev-vdW-DF2 against r²SCAN+rVV10": {"on_each_member's_sign": {"agree": 3, "disagree": 0}, "on_each_pair's_order": {"agree": 3, "disagree": 0}, "mean_difference": 0.13, "mean_absolute_difference_as_percent_of_the_mean_size": 11.2, "mean_absolute_difference_in_changes_between_members_as_percent_of_their_mean_size": 27.3}, "ωB97M-V against r²SCAN+rVV10": {"on_each_member's_sign": {"agree": 2, "disagree": 0}, "on_each_pair's_order": {"agree": 1, "disagree": 0}, "mean_difference": -0.005, "mean_absolute_difference_as_percent_of_the_mean_size": 4.0, "mean_absolute_difference_in_changes_between_members_as_percent_of_their_mean_size": 27.3}, "RPBE against r²SCAN+rVV10": {"on_each_member's_sign": {"agree": 0, "disagree": 3}, "on_each_pair's_order": {"agree": 1, "disagree": 1, "too_close_to_tell": 1}, "mean_difference": 1.52, "mean_absolute_difference_as_percent_of_the_mean_size": 131.4, "mean_absolute_difference_in_changes_between_members_as_percent_of_their_mean_size": 109.1}}}, {"quantity": "the reaction energy, in eV", "methods_and_checks": [{"for": ["Cl"], "about": "Plane-wave PAW DFT on slabs in the DFT code, with no zero-point terms. A learned potential proposed the structures, r²SCAN+rVV10 converged them, and any other method is a single point on those. This sort of step missed our check against measurements. Against 4 measured apparent activation energies, of silanes with silica's OH and of water with Al–CH₃, with zero-point terms added, r²SCAN+rVV10 was off by 0.27 eV on average (31% of their mean size), and too low in 2. On the same structures the error was 0.26 eV (30%) in HSE06-D3(BJ), 0.28 eV (33%) in rev-vdW-DF2, 0.48 eV (56%) in RPBE. Of 5 differences over 0.3 eV between those cases, r²SCAN+rVV10 had the right sign in 3, and was off by 0.45 eV (55%) on average. One reference was measured in supercritical CO₂, and one is our slope through two measured rates. No barrier of a metal precursor, or on a nitride, was checked. As a rough test of energies, one molecule's ligand exchanges in r²SCAN+rVV10 released this share of a whole cycle's measured heat, which includes the film's condensation: 72% for Al₂O₃. RPBE has no dispersion term, so can put a state that dispersion binds, as it does a large adsorbed molecule, far too high. The methods' agreement is therefore also counted without it. A value “on a cluster” is a hybrid's on the slab, corrected to the named method on a cluster that is cut from it, and so isn't independent of that hybrid's."}, {"for": ["NMe₂", "OiPr"], "about": "Plane-wave PAW DFT on slabs in the DFT code, with no zero-point terms. A learned potential proposed the structures, r²SCAN+rVV10 converged them, and any other method is a single point on those. This sort of step missed our check against measurements. Against 4 measured apparent activation energies, of silanes with silica's OH and of water with Al–CH₃, with zero-point terms added, r²SCAN+rVV10 was off by 0.27 eV on average (31% of their mean size), and too low in 2. On the same structures the error was 0.26 eV (30%) in HSE06-D3(BJ), 0.28 eV (33%) in rev-vdW-DF2, 0.48 eV (56%) in RPBE. Of 5 differences over 0.3 eV between those cases, r²SCAN+rVV10 had the right sign in 3, and was off by 0.45 eV (55%) on average. One reference was measured in supercritical CO₂, and one is our slope through two measured rates. No barrier of a metal precursor, or on a nitride, was checked. As a rough test of energies, one molecule's ligand exchanges in r²SCAN+rVV10 released this share of a whole cycle's measured heat, which includes the film's condensation: 72% for Al₂O₃. RPBE has no dispersion term, so can put a state that dispersion binds, as it does a large adsorbed molecule, far too high. The methods' agreement is therefore also counted without it."}], "members": [{"member": "Cl", "r²SCAN+rVV10": -0.49, "CCSD(T) on a cluster": -0.77, "HSE06-D3(BJ)": -0.7, "rev-vdW-DF2": -0.45, "RPBE": 0.21, "ωB97M-V on a cluster": -0.77}, {"member": "NMe₂", "note": "Its own record lists a doubt.", "r²SCAN+rVV10": -1.4, "HSE06-D3(BJ)": -1.52, "rev-vdW-DF2": -1.3, "RPBE": -0.61, "ωB97M-V": -1.43}, {"member": "OiPr", "note": "Its own record lists a doubt. In RPBE another of its products lies lower.", "r²SCAN+rVV10": -0.9, "HSE06-D3(BJ)": -1.05, "rev-vdW-DF2": -0.83, "RPBE": 0.1, "ωB97M-V": -0.97}], "agreement": {"margin": 0.03, "all methods but CCSD(T) on a cluster and RPBE and ωB97M-V on a cluster": {"on_each_member's_sign": {"agree": 3, "disagree": 0}, "on_each_pair's_order": {"agree": 3, "disagree": 0}}, "all methods": {"on_each_member's_sign": {"agree": 1, "disagree": 2}, "on_each_pair's_order": {"agree": 3, "disagree": 0}}, "HSE06-D3(BJ) against r²SCAN+rVV10": {"on_each_member's_sign": {"agree": 3, "disagree": 0}, "on_each_pair's_order": {"agree": 3, "disagree": 0}, "mean_difference": -0.16, "mean_absolute_difference_as_percent_of_the_mean_size": 17.2, "mean_absolute_difference_in_changes_between_members_as_percent_of_their_mean_size": 9.9}, "rev-vdW-DF2 against r²SCAN+rVV10": {"on_each_member's_sign": {"agree": 3, "disagree": 0}, "on_each_pair's_order": {"agree": 3, "disagree": 0}, "mean_difference": 0.07, "mean_absolute_difference_as_percent_of_the_mean_size": 7.5, "mean_absolute_difference_in_changes_between_members_as_percent_of_their_mean_size": 6.6}, "ωB97M-V against r²SCAN+rVV10": {"on_each_member's_sign": {"agree": 2, "disagree": 0}, "on_each_pair's_order": {"agree": 1, "disagree": 0}, "mean_difference": -0.05, "mean_absolute_difference_as_percent_of_the_mean_size": 4.3, "mean_absolute_difference_in_changes_between_members_as_percent_of_their_mean_size": 8.0}, "RPBE against r²SCAN+rVV10": {"on_each_member's_sign": {"agree": 1, "disagree": 2}, "on_each_pair's_order": {"agree": 3, "disagree": 0}, "mean_difference": 0.83, "mean_absolute_difference_as_percent_of_the_mean_size": 89.2, "mean_absolute_difference_in_changes_between_members_as_percent_of_their_mean_size": 33.0}}}]}